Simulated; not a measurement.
{"formula": "Np2H2BrCl3", "space_group": "Pm", "property": "magnetic ground state among collinear orders", "method": {"name": "r²SCAN+rVV10", "program": "dft", "known_error": "On compounds of Ce, Yb and the actinides in our tests, it told rightly whether a magnet has a net moment or is an antiferromagnet in 29 of 41, and gave moments to 30 of 43 that have no magnetic order."}, "notes": ["The moments are spins alone, and a site's is that within a sphere whose radius is about 0.4 of its atom's shortest bond.", "A label such as Np2 counts that element's sites, in the structure's order.", "The values with spin–orbit coupling rest on a further run, with no atom moved and the spins started along c. All the others leave it out. A small change in an actinide's spin doesn't show that the coupling matters little.", "A partly filled 5f shell has several states in r²SCAN, and a calculation can end in one that is up to 0.1 eV per atom above the lowest, with another gap and another ranking of the magnetic orders. An order of the 5f electrons can distort a crystal far more here than it really does: in our tests it strained a cubic one by 3.5%.", "The moments on neptunium are the spins alone, without the orbital moment, which opposes the spin and is usually as large or larger. The real moments on neptunium, and their order, may be quite different, or they may vanish.", "r²SCAN puts the filled 5f levels of neptunium too high and the empty ones too low, so the real gap may be much wider than r²SCAN's, as it was by 1.5 to 2 eV in our tests of three dioxides.", "With spin–orbit coupling a gap in r²SCAN+rVV10 is usually too narrow, so it needn't be nearer the real one than the gap without."], "caution": "Some of these results are doubtful; see the notes after them.", "values": {"magnetic_order": "ferrimagnetic", "kind_of_order_is_decided_in_this_method": true, "net_moment_μB_per_formula_unit": 0.0, "site_moments_μB": {"Np2": 3.3, "Np3": -3.3, "Np1": -3.31, "Np4": 3.31}, "with_spin_orbit": {"sizes_of_spin_moments_μB": {"Np": 3.17}}, "without_it_on_the_same_k_points": {"sizes_of_spin_moments_μB": {"Np": 3.31}}, "list_of_orders": [{"order": "the ground state's order (spins opposed in 2/3 of the Np–Np pairs at 3.91 Å, all at 6.42 Å, all at 6.75 Å and 2/3 at 6.78 Å)", "energy_meV_per_magnetic_atom": -2.4}, {"order": "spins opposed in 2/3 of the Np–Np pairs at 3.91 Å, none at 6.42 Å, all at 6.75 Å and 2/3 at 6.78 Å", "energy_meV_per_magnetic_atom": -2.4}, {"order": "spins opposed in 2/3 of the Np–Np pairs at 3.91 Å, all at 6.42 Å, none at 6.75 Å and 2/3 at 6.78 Å", "energy_meV_per_magnetic_atom": -2.4}, {"order": "spins opposed in 2/3 of the Np–Np pairs at 3.91 Å, all at 6.42 Å, none at 6.75 Å and 1/3 at 6.78 Å", "energy_meV_per_magnetic_atom": -2.0}, {"order": "parallel spins", "energy_meV_per_magnetic_atom": 0}]}, "structure": {"cell": {"a": 6.772, "b": 3.911, "c": 13.182, "beta": 90}, "sites": [["Np", "1a", 0, 0, 0], ["Np", "1a", 0.0003, 0, 0.4787], ["Np", "1b", 0.5003, 0.5, 0.479], ["Np", "1b", 0.5001, 0.5, 0.9821], ["H", "1a", 0.3325, 0, 0.9886], ["H", "1a", 0.6678, 0, 0.483], ["H", "1b", 0.1678, 0.5, 0.4831], ["H", "1b", 0.8324, 0.5, 0.9941], ["Br", "1a", 0.3334, 0, 0.6294], ["Br", "1b", 0.834, 0.5, 0.6288], ["Cl", "1a", 0.3338, 0, 0.3455], ["Cl", "1a", 0.6571, 0, 0.1241], ["Cl", "1a", 0.6766, 0, 0.8545], ["Cl", "1b", 0.1569, 0.5, 0.859], ["Cl", "1b", 0.1764, 0.5, 0.1285], ["Cl", "1b", 0.8335, 0.5, 0.3448]], "relaxed_in": "r²SCAN+rVV10", "starting_structure": "a calculated one from the Open Quantum Materials Database"}, "ground_state": {"method": "r²SCAN+rVV10", "program": "dft", "energy_above_hull_meV_per_atom": 0}, "notes_on_the_results": {"notes": ["By their coarse meshes of k-points, the list's energies can be several meV off.", "The crystal's relaxation began in space group P3m1 with 8 atoms in the primitive cell, and didn't keep that symmetry.", "Its opposed Np moments are equal, as in an antiferromagnet, and it counts as ferrimagnetic only because no symmetry relates their sites. Spins are opposed in all of the Np2–Np3 pairs at 3.91 Å and in none of the Np1–Np1 pairs at 3.91 Å.", "This is the lowest state found from 11 collinear starts. The list's distances and energies, per Np, are from rougher runs with fewer k-points, on the structure relaxed from parallel spins. With the two compared states relaxed and with the full k-points, this state lies 13.3 meV per Np below parallel spins. The list leaves out further states, from −1.5 up.", "This order ends lower than in the list, after a relaxation that shifts atoms by up to 0.12 Å."]}}